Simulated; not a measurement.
{"material": "A free film of polar orthorhombic (Pca2₁) ZrO2 with (110) faces, 8 layers of cations thick, at -3% biaxial strain, bare", "series": ["A free film of polar orthorhombic (Pca2₁) ZrO2 with (110) faces, 8 layers of cations thick, bare. What changes is the strain.", "A free film of a compound in the phase polar orthorhombic (Pca2₁) with (110) faces, 8 layers of cations thick, at -3% biaxial strain, bare. What changes is the compound.", "A free film of ZrO2 with faces that come from the fluorite cube's {110}, 8 layers of cations thick, at -3% biaxial strain, bare. What changes is the phase and its face."], "method": "Plane-wave PAW DFT in VASP 6.6.1, with static nuclei and a 600 eV cutoff, on a neutral periodic film of Zr16O32 with 14 Å of vacuum and a dipole correction. It was cut from the crystal's r²SCAN+rVV10 structure (indexed on a cell of 5.273, 5.062 and 5.085 Å at 90.0°, 90.0° and 90.0°), with a face of 4.932 × 7.090 Å at 90.0°. Energies are on a 2×1 k-mesh that is shifted off Γ. Levels are on a 2×2 one with Γ, which can miss a band's edge, and so are HSE06's energies, as differences from r²SCAN+rVV10's. One-shot HSE06 is HSE06's energy and levels on r²SCAN+rVV10's orbitals, without self-consistency. There is no vibrational energy, substrate or electrode. The learned potential PET-MAD, with an electrostatic term of ours, relaxed 227 arrangements of a face on 1 cut between the layers of cations, with the inside held, and then 20 whole films. It also relaxed 7 starts made from the forms that like films take at another thickness or strain, in a smaller cell or in a like compound. This film comes from such a start. With steps from PET-MAD, r²SCAN+rVV10 relaxed 5 structures, and this is the lowest that keeps the phase. The others ended -0.25, -0.25, +0.54 and +0.58 eV from it. No larger cell was searched, and no other phase unless this film or a like one fell into it. Every atom was free, with no symmetry. The other functionals' values are single points on that structure and on its crystal's. By our own marks, a film keeps its phase if at most a twentieth of its middle layers' bonds break, as few are new, and as vectors they lie within 0.35 Å of the crystal's on average. A bond that moves by over 1.2 Å counts as broken.", "known_errors": ["r²SCAN+rVV10's bare surface energies, as means over Wulff shapes, against 17 measured on oxides, nearly all by calorimetry on powders: 28% off on average (our mark is 25%), and 7 are too large in size; the changes between them are 79% off (mark 50%), and 37 of 49 go the right way. This missed our marks. The measurements disagree too: monoclinic ZrO2 has 3.45 J/m² by its heat of solution (Radha et al., 2009), and 1.93 by that of adsorbing water (Drazin and Castro, 2015).", "r²SCAN+rVV10's shifts of the outer atoms, against 18 from diffraction on TiO2, Al2O3, MgO and ZnO: 64% off on average (our mark is 40%), and 12 are too large in size; 16 of 18 have the right sign. This missed our marks.", "The crystals' ionisation energies in HSE06, one-shot or self-consistent, against 9 from photoemission on oxides and GaN: 7% off on average (our mark is 10%), and 3 are too large in size; the changes between them are 71% off (mark 50%), and 24 of 27 go the right way. This missed our marks.", "A search with twice the effort, from another seed, found a lower form, by over 0.02 J/m², in 0 of 40 bare films that keep their phase. The largest gain was 0.00 J/m², or 0% of their mean surface energy.", "The records give the forms so found, but a film with no such start may have missed as much.", "In PBEsol, Quantum ESPRESSO's energies for each area differ from VASP's by 1.1% on average, in 82 of our bare films.", "On average over the 319 of our bare ZrO2 films that had both, one-shot HSE06 differs from self-consistent HSE06 by 0.2% in the energy for each area, +0.05 eV (+0.6%) in the ionisation energy and +0.12 eV (+2.4%) in the gap."], "doubts": ["Some of these results are doubtful; see the notes after them."], "thickness_at_the_crystal's_density_nm": 1.49, "r²SCAN+rVV10_phase": "Of the 84 bonds that its middle has as cut, it has broken 0, and it has made 0 new. As vectors they lie 0.07 Å from the crystal's. The coordination there is 6.7. So it keeps its phase. It is only metastable, as another film that was found lies 0.25 eV a cell (15 meV per cation) lower in r²SCAN+rVV10, at the same lattice. Of the 78 bonds that that one's middle has as cut, it has broken 4, and it has made 6 new. As vectors they lie 0.55 Å from the crystal's. The coordination there is 6.4. So it has left its phase, as it was cut. Of the compound's crystals that we calculated, each turned and strained to fit, the nearest to its middle is tetragonal (P4₂/nmc), with the atoms a root-mean-square 0.27 Å off, and the next is non-polar orthorhombic (Pbcn), at 0.28 Å. That is no close fit.", "energies": {"about": "The film's energy over that of its crystal under the same strain, for the area of its two faces, so it's their mean.", "surface_energy_J_per_m2": {"r²SCAN+rVV10": 1.931, "r²SCAN": 1.673, "PBEsol": 1.6, "LDA": 1.883, "one-shot HSE06": 1.58, "HSE06": 1.578, "spread_as_percent_of_the_main_value": 18}, "the_compound's_usual_phase": "monoclinic (P2₁/c)", "the_film's_energy_over_that_phase's_crystal_meV_per_cation": {"r²SCAN+rVV10": 644.6, "r²SCAN": 603.1, "PBEsol": 555.1, "LDA": 583.1, "one-shot HSE06": 574.9, "HSE06": 574.8}, "its_own_crystal's_part_of_that_meV_per_cation": {"r²SCAN+rVV10": 117.8, "r²SCAN": 146.6, "PBEsol": 118.5, "LDA": 69.4, "one-shot HSE06": 143.7, "HSE06": 144.4}}, "r²SCAN+rVV10_stress": {"about": "The film's stress beyond its crystal's, as the mean of its two faces. It's positive where a face would shrink, and x is along the cell's first axis.", "surface_stress_N_per_m": {"xx": 0.55, "yy": 8.04, "xy": -0.01}, "the_crystal's_own_GPa": {"xx": -12.08, "yy": -14.5, "xy": 0.02}}, "r²SCAN+rVV10_polarisation": {"cations'_mean_shift_against_the_anions_along_x_y_and_the_normal_A": {"in_the_crystal": [-0.331, 0.0, 0.0], "in_the_film's_middle": [-0.337, 0.0, 0.0]}, "about_that_shift": "The film's is the crystal's, plus the mean change in each middle cation's offset from the centre of the 8 anions that are its nearest in the unstrained crystal.", "that_shift_in_the_middle_along_the_crystal's_as_percent_of_it": 102}, "levels_eV": {"the_top's_vacuum_over_the_bottom's": {"r²SCAN+rVV10": 0.01, "r²SCAN": 0.01, "PBEsol": 0.01, "LDA": 0.02, "HSE06": 0.01}, "about_the_edges": "Against the vacuum beside each face. The film's own edges are its last filled and first empty levels, wherever in the film they lie. The crystal's edges are those of the bulk, placed by the mean potential at the middle layers' cations, so they leave out surface states and confinement.", "the_film's_own_edges": {"r²SCAN+rVV10": {"top": {"ionisation_energy": 5.6, "electron_affinity": 1.92}, "bottom": {"ionisation_energy": 5.59, "electron_affinity": 1.91}, "gap": 3.68}, "one-shot HSE06": {"top": {"ionisation_energy": 6.37, "electron_affinity": 1.46}, "bottom": {"ionisation_energy": 6.36, "electron_affinity": 1.45}, "gap": 4.91}, "HSE06": {"top": {"ionisation_energy": 6.3, "electron_affinity": 1.5}, "bottom": {"ionisation_energy": 6.3, "electron_affinity": 1.5}, "gap": 4.8}}, "the_crystal's_edges": {"r²SCAN+rVV10": {"top": {"ionisation_energy": 6.43, "electron_affinity": 1.94}, "bottom": {"ionisation_energy": 6.43, "electron_affinity": 1.94}, "gap": 4.49}, "one-shot HSE06": {"top": {"ionisation_energy": 7.18, "electron_affinity": 1.48}, "bottom": {"ionisation_energy": 7.18, "electron_affinity": 1.47}, "gap": 5.71}, "HSE06": {"top": {"ionisation_energy": 7.11, "electron_affinity": 1.49}, "bottom": {"ionisation_energy": 7.1, "electron_affinity": 1.49}, "gap": 5.61}}}, "r²SCAN+rVV10_structure": {"about": "Coordinations are Hoppe's effective ones, with their weighted bond lengths. An anion's charge is Bader's, with its hydrogens'. A face's anions are those down to 1.2 Å under its outer layer of cations.", "space_group_within_0.05_A": "P2_1", "its_cut_leaves_two_like_faces": true, "the_crystal": {"coordination": 6.8, "bond_A": 2.127, "bader_charge_e": 2.67, "anions": ["4 O on 3 cations at 2.11 Å, -1.33 e", "4 O on 4 cations at 2.16 Å, -1.34 e"]}, "layers_of_cations_from_the_top": {"coordination": [4.7, 6.6, 6.7, 6.7, 6.7, 6.7, 6.6, 4.7], "bond_A": [2.047, 2.131, 2.128, 2.128, 2.128, 2.128, 2.131, 2.047], "bader_charge_e": [2.59, 2.65, 2.67, 2.67, 2.67, 2.67, 2.65, 2.59]}, "spacings_between_them_A": [1.86, 1.76, 2.014, 1.713, 2.014, 1.76, 1.86], "their_changes_from_the_crystal's_percent": [-9.6, 5.4, -2.1, 2.6, -2.1, 5.4, -9.6], "each_face's_anions_and_any_foreign_ones_inside": {"top": ["2 O on 2 cations at 2.01 Å, -1.28 e", "2 O on 3 cations at 2.13 Å, -1.31 e"], "bottom": ["2 O on 2 cations at 2.01 Å, -1.28 e", "2 O on 3 cations at 2.13 Å, -1.31 e"]}, "cell_A": [[4.932, 0.0, 0.0], [0.0, 7.09, 0.0], [0.0, 0.0, 28.8]], "fractional_positions": {"O": "0.1840 0.3246 0.7567; 0.4842 0.7965 0.7254; 0.9919 0.8104 0.7236; 0.6356 0.1612 0.7165; 0.4838 0.5122 0.6696; 0.9806 0.5072 0.6666; 0.1345 0.1427 0.6663; 0.6235 0.9984 0.6319; 0.1230 0.8011 0.6268; 0.4856 0.2973 0.5925; 0.6227 0.6640 0.5923; 0.9843 0.2851 0.5904; 0.1247 0.6166 0.5386; 0.4833 0.9963 0.5381; 0.9871 0.9825 0.5364; 0.6183 0.4821 0.5047; 0.1183 0.2785 0.4953; 0.4871 0.7781 0.4636; 0.9831 0.7643 0.4619; 0.6247 0.1440 0.4614; 0.4843 0.4755 0.4097; 0.1227 0.0965 0.4077; 0.9855 0.4632 0.4075; 0.6229 0.9595 0.3732; 0.1236 0.7621 0.3681; 0.6346 0.6178 0.3338; 0.4805 0.2534 0.3333; 0.9836 0.2484 0.3305; 0.1357 0.5991 0.2835; 0.4922 0.9502 0.2764; 0.9845 0.9642 0.2746; 0.6842 0.4360 0.2433", "Zr": "0.2582 0.0660 0.7277; 0.2256 0.5705 0.7230; 0.7360 0.7639 0.6663; 0.7308 0.2677 0.6552; 0.2347 0.5343 0.6028; 0.2385 0.0438 0.5965; 0.7374 0.2343 0.5316; 0.7314 0.7494 0.5279; 0.2316 0.0112 0.4721; 0.2373 0.5263 0.4684; 0.7385 0.7167 0.4035; 0.7344 0.2263 0.3972; 0.2309 0.4928 0.3448; 0.2360 0.9967 0.3337; 0.7258 0.1900 0.2770; 0.7583 0.6945 0.2723"}}, "notes_on_the_results": {"doubts": ["It lies on another cut of the crystal than the one that breaks the fewest bonds, on which it ended higher or left its phase. Like films may lie on either cut, and a difference between them can be mainly due to that.", "No barrier towards the lower film was calculated, so this one may only rest on a shoulder on the way there."]}, "run_times": ["a crystal's r²SCAN+rVV10 relaxation in VASP, with steps from PET-MAD, 10 runs (12 to 24 atoms): 274 to 1,537 s each on 16 vCPUs (AMD EPYC, Intel Xeon).", "a crystal's r²SCAN+rVV10 relaxation in VASP, with steps from PET-MAD, 3 runs (12 atoms): 330 to 623 s each on 8 vCPUs (AMD EPYC, Intel Xeon).", "a search of the faces with the learned potential PET-MAD, 2 runs (48 atoms): 179 to 195 s each on 16 vCPUs (AMD EPYC).", "a film's r²SCAN+rVV10 relaxation in VASP, with steps from PET-MAD, 6 runs (48 atoms): 248 to 2,192 s each on 16 vCPUs (AMD EPYC, Intel Xeon).", "relaxations with the learned potential PET-MAD, 4 runs (48 atoms): 35 to 97 s each on 8 vCPUs (AMD EPYC, Intel Xeon).", "a film's single points in VASP, in r²SCAN+rVV10, r²SCAN, PBEsol and the LDA, with Bader's charges by critic2 (48 atoms): 485 s on 16 vCPUs (AMD EPYC).", "a film's one-shot HSE06 single point in VASP, after one in r²SCAN+rVV10 (48 atoms): 546 s on 16 vCPUs (AMD EPYC).", "a film's HSE06 single point in VASP, after one in r²SCAN+rVV10 (48 atoms): 4,410 s on 32 vCPUs (AMD EPYC).", "a crystal's single points in VASP, in r²SCAN+rVV10, r²SCAN, PBEsol and the LDA, with Bader's charges by critic2, 2 runs (12 atoms): 159 to 372 s each on 8 vCPUs (AMD EPYC).", "a crystal's one-shot HSE06 single point in VASP, after one in r²SCAN+rVV10, 4 runs (12 atoms): 171 to 384 s each on 8 vCPUs (AMD EPYC).", "a crystal's HSE06 single point in VASP, after one in r²SCAN+rVV10, 4 runs (12 atoms): 888 to 1,197 s each on 32 vCPUs (AMD EPYC).", "a crystal's single points in VASP, in r²SCAN+rVV10, r²SCAN, PBEsol and the LDA, with Bader's charges by critic2, 2 runs (12 atoms): 179 to 240 s each on 16 vCPUs (AMD EPYC)."]}